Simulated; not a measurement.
{"formula": "MgRhF6", "space_group": "P312", "property": "magnetocrystalline anisotropy and orbital moments", "method": {"name": "r²SCAN with spin–orbit coupling", "program": "dft", "known_error": "Our tests hardly cover such a crystal, and so don't give its error."}, "notes": ["In the calculated order, spins are opposed in all of the Rh–Rh pairs at 4.61 Å and in none at 4.83 Å. The real crystal's pattern can be another.", "With 4d and 5d ions we have set three insulators against measurements, whose sizes are uncertain by a factor of two or three. For SrRu₂O₆ and NaOsO₃ r²SCAN gave the measured easy axis, but a smaller size, by up to about five times, or fifteen with canting left out. For (NH₄)₂ReF₆, with rubidium standing in for its ammonium, it gave about twice the size that a powder's susceptibility suggests, and the other sign.", "The finest k-mesh has 324 points, with a smearing of 0.05 eV.", "The anisotropy is for 0 K, and includes the dipolar energy.", "The remaining notes are on the crystal's structure and ground state.", "r²SCAN can choose the wrong magnetic order, or give one to a crystal that really has none."], "caution": "Some of these results are doubtful; see the notes after them.", "values": {"anisotropy_constant_MJ_per_m3": -9.09, "anisotropy_energy_meV_per_magnetic_atom": -5.3, "easy_plane_at_right_angles_to": "c", "direction_is_clear_of_the_known_error": null}, "structure": {"cell": {"a": 4.826, "c": 4.605}, "sites": [["Mg", "1a", 0, 0, 0], ["Rh", "1d", "1/3", "2/3", 0.5], ["F", "6l", 0.0154, 0.344, 0.2537]], "relaxed_in": "r²SCAN", "starting_structure": "a calculated one from the Alexandria database"}, "ground_state": {"method": "r²SCAN", "program": "dft", "energy_above_hull_meV_per_atom": 15, "magnetic_order": "antiferromagnetic"}, "notes_on_the_results": {"notes": ["These values may be far off, even in sign, since it is an insulator whose Rh has 3 of one spin's d orbitals, and 2 of the other's, over 80% full.", "The anisotropy is from self-consistent runs with spin–orbit coupling, since second variation fails for it. In r²SCAN, without the coupling, the spin moments within atomic spheres are Rh ±0.57, F ±0.04 μB. Without spin–orbit coupling, and on a rough k-mesh, the gap is about 0.4 eV. With the coupling, the narrowest in the self-consistent runs is 0.39 eV.", "The spins come out lying in the plane at right angles to c. Along c they cost 5.27 meV per magnetic atom more, so K = −9.09 MJ/m³.", "No orbital moments are given, since they come from second variation, which fails for this crystal.", "The remaining notes are on the crystal's structure and ground state.", "The crystal lies 15 meV per atom above another structure of this formula, one from the Materials Project in space group R-3.", "Without a U, the gap in r²SCAN of a compound with moments on an open d shell can be several times too narrow.", "The ground state leaves out spin–orbit coupling, which is strong on Rh, and can change or remove the moments, and with them the order and any gap."]}, "run_times": {"this_property": ["r²SCAN single point with force-theorem magnetic anisotropy, stopped by an error (16 atoms, 108 k-points, spin-polarised): 34 s on 16 vCPUs (Intel Xeon).", "r²SCAN single point (16 atoms, 108 k-points, spin-polarised): 25 s on 4 vCPUs (Intel Xeon).", "pymatgen, Ewald sums of magnetic dipoles: 1 s on 4 vCPUs (AMD EPYC).", "r²SCAN+SOC single point, 4 runs (16 atoms): from 51 s (108 k-points) to 5.3 min (324 k-points) on 16 vCPUs (Intel Xeon), summing to 11 min.", "Together these used 3.1 vCPU-hours."]}}